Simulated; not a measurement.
{"formula": "CaPd6Bi2", "space_group": "P-3m1", "property": "electric field gradients and quadrupole couplings", "method": {"name": "r²SCAN", "program": "our DFT code", "known_error": "In our tests on 74 crystals, 83 quadrupole couplings of various elements lay typically 10% from the measured ones, and within 25% four times in five, though small ones can be far off."}, "notes": ["The gradients are for atoms at rest. Vzz is the tensor's principal value of largest size. A coupling is the size of eQVzz/h, for the isotope's tabulated quadrupole moment Q (Stone, IAEA, INDC(NDS)-0833, 2021, and for Bi arXiv:2503.19488). A site's number counts its element's sites in the structure's order. The gradients are calculated with harder PAW data than usual, which can change the gradients at elements other than Bi by about a tenth.", "Spin–orbit coupling is left out, which can move the gradients at and beside Bi. In our tests it moved some heavy elements' by next to nothing, and Bi's in Bi₂Se₃ by over half."], "caution": "Some of these results are doubtful; see the notes after them.", "values": {"sites": {"Ca": {"Vzz_1e21_V_per_m2": -1.31, "asymmetry": 0.0, "isotope": "43Ca", "quadrupole_coupling_size_MHz": 1.29, "highest_NQR_line_MHz": 0.277}, "Pd1": {"Vzz_1e21_V_per_m2": 0.24, "asymmetry": 0.0, "isotope": "105Pd", "quadrupole_coupling_size_MHz": 3.76, "highest_NQR_line_MHz": 1.13}, "Pd2": {"Vzz_1e21_V_per_m2": 1.19, "asymmetry": 0.0, "isotope": "105Pd", "quadrupole_coupling_size_MHz": 19.0, "highest_NQR_line_MHz": 5.71}, "Pd3": {"Vzz_1e21_V_per_m2": 4.44, "asymmetry": 0.0, "isotope": "105Pd", "quadrupole_coupling_size_MHz": 70.8, "highest_NQR_line_MHz": 21.2}, "Bi": {"Vzz_1e21_V_per_m2": 5.89, "asymmetry": 0.0, "Vzz_axis": "along c (towards a neighbouring Pd)", "isotope": "209Bi", "quadrupole_coupling_size_MHz": 60.1, "highest_NQR_line_MHz": 10.0}}}, "structure": {"cell": {"a": 4.659, "c": 9.038}, "sites": [["Ca", "1a", 0, 0, 0], ["Pd", "2c", 0, 0, 0.3433], ["Pd", "2d", "1/3", "2/3", 0.1706], ["Pd", "2d", "1/3", "2/3", 0.4715], ["Bi", "2d", "1/3", "2/3", 0.7663]], "relaxed_in": "r²SCAN", "starting_structure": "a calculated one from the Alexandria database"}, "ground_state": {"method": "r²SCAN", "program": "our DFT code", "energy_above_hull_meV_per_atom": 59, "magnetic_order": "none"}, "notes_on_the_results": {"notes": ["By Löwdin's projections, Bi's p orbital along the axis of Vzz holds 1.10 electrons, and the two across it 1.12 each on average. These counts move charge from anions to cations, so they compare only between sites with like neighbours, and to about 0.03 electron. In our tests an imbalance of under 0.2 electron followed the gradient poorly.", "The gradient at Pd1, Pd2 and Pd3 is what is left of large parts that cancel. In our repeats of gradients over 0.3 × 10²¹ V/m² that passed our other checks, our DFT code's and VASP's sizes differed by over a quarter at 3 of 36 sites of Pd and 12 of 55 of Pt.", "At Ca, Pd1, Pd2 and Pd3, a coarser mesh of k-points may change the gradient by up to a quarter, or by 0.04 × 10²¹ V/m² where it is small."]}, "run_times": {"this_property": ["Our DFT code, r²SCAN single point with electric field gradients, 2 runs (9 atoms, 800 eV cutoff): 31 s (1,344 k-points) and 57 s (2,700 k-points) on 16 vCPUs.", "Our DFT code, r²SCAN single point (9 atoms, 576 k-points): 25 s on 4 vCPUs (AMD EPYC).", "Together these used 25 vCPU-minutes."]}}